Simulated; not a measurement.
{"material": "amorphous C₇₄H₂₆ at 2.630 g/cm³", "nominal_atomic_percent": {"C": 74.0, "H": 26.0}, "how_its_cells_were_made": "Learned potentials (NEPs) cooled 6 melts of about 123 atoms (starting temperature 4000 K) at 8.8 to 140 K/ps, at the stated density. Of several coolings of each, the amorphous one of lowest energy was annealed by the learned potential PET-MAD. The amorphous ones were 6 from NEP89. VASP, in r²SCAN+rVV10 without spin, then relaxed each glass's atoms at 0 K. Springs hindered gas molecules from forming while it was hot. The density is an input. So fast a quench leaves far more dangling bonds than a real film has, and the composition may really crystallise or unmix.", "cell": "Number 3 of 6. One cell's values scatter about the glass's.", "atoms_in_the_cell": {"C": 91, "H": 32}, "structure": {"method": "A learned potential's quench, last relaxed in r²SCAN+rVV10 by our DFT code.", "cubic_cell_side_angstrom": 8.923, "positions_angstrom": {"C": [[2.68, 3.28, 2.77], [0.32, 0.6, 0.95], [3.22, 6.62, 2.07], [3.62, 5.38, 5.41], [0.81, 8.78, 4.71], [6.56, 6.61, 1.93], [2.69, 0.78, 2.56], [0.7, 7.54, 3.93], [8.89, 1.62, 0.1], [5.13, 0.06, 2.0], [1.98, 4.62, 0.91], [4.43, 6.84, 3.87], [5.62, 6.08, 0.86], [8.33, 3.64, 7.01], [7.9, 4.36, 5.81], [6.3, 0.75, 4.33], [1.65, 3.28, 0.26], [1.41, 2.3, 6.62], [8.08, 0.03, 7.5], [0.31, 8.18, 0.5], [8.55, 5.77, 5.57], [4.64, 1.45, 7.53], [7.91, 3.26, 4.62], [6.39, 8.24, 3.9], [6.92, 0.96, 5.53], [8.5, 5.55, 3.08], [1.22, 7.11, 0.84], [5.06, 1.07, 8.84], [4.75, 3.09, 5.64], [1.65, 6.36, 4.16], [6.35, 5.92, 4.64], [8.59, 4.07, 8.26], [8.43, 7.92, 8.36], [0.35, 4.25, 2.78], [7.03, 3.61, 1.91], [3.96, 0.08, 2.99], [8.79, 5.43, 8.71], [6.3, 8.05, 2.4], [6.8, 3.12, 3.48], [3.77, 7.58, 3.04], [6.96, 5.65, 3.2], [6.25, 4.41, 2.86], [0.97, 2.12, 3.81], [8.77, 2.23, 6.68], [0.18, 6.15, 4.26], [5.1, 7.39, 6.1], [2.8, 7.81, 5.67], [1.85, 4.47, 2.44], [0.29, 6.52, 6.64], [2.54, 7.38, 1.06], [7.27, 8.67, 6.33], [3.92, 8.28, 6.23], [3.99, 3.37, 2.72], [3.03, 3.84, 7.27], [3.41, 4.9, 0.52], [4.78, 5.46, 7.61], [8.51, 1.29, 7.75], [2.04, 3.09, 7.73], [5.86, 5.94, 8.42], [3.91, 5.48, 3.86], [8.09, 1.89, 5.36], [2.41, 1.2, 6.09], [0.08, 1.08, 4.33], [4.31, 5.6, 1.45], [2.52, 5.7, 3.1], [7.14, 5.66, 5.88], [2.12, 2.02, 3.14], [0.95, 5.72, 0.56], [3.77, 4.64, 8.18], [6.11, 1.73, 0.72], [1.86, 8.87, 5.52], [5.27, 2.43, 6.85], [1.67, 6.05, 6.75], [3.51, 0.63, 7.01], [3.45, 3.93, 5.85], [2.66, 0.16, 8.17], [8.52, 3.39, 1.77], [6.29, 1.75, 3.3], [4.58, 5.99, 6.38], [2.41, 6.38, 5.47], [4.71, 4.65, 2.73], [0.15, 3.09, 0.38], [3.4, 8.19, 0.17], [8.3, 6.54, 7.85], [5.89, 1.3, 2.09], [6.25, 7.73, 6.96], [6.9, 6.4, 7.34], [4.56, 0.05, 0.64], [0.38, 3.45, 4.04], [5.58, 7.21, 4.65], [6.22, 3.18, 0.74]], "H": [[7.06, 1.27, 0.44], [7.84, 8.06, 5.64], [7.17, 8.57, 2.0], [6.68, 3.64, 8.8], [5.9, 8.2, 7.87], [1.59, 4.99, 6.86], [7.43, 7.97, 4.11], [2.32, 1.03, 8.71], [5.62, 5.15, 4.69], [1.48, 3.01, 5.82], [1.79, 8.59, 7.76], [2.18, 2.53, 0.84], [1.94, 0.01, 2.65], [8.33, 0.84, 3.5], [2.78, 1.0, 1.5], [0.33, 7.53, 6.28], [0.69, 0.85, 1.91], [4.54, 2.48, 2.88], [2.22, 6.45, 7.59], [5.54, 3.72, 5.26], [7.49, 6.7, 1.39], [6.13, 2.89, 7.31], [2.73, 3.51, 5.17], [8.76, 6.18, 2.26], [2.91, 1.67, 5.25], [4.55, 2.36, 4.87], [0.97, 4.04, 4.73], [0.48, 7.76, 2.9], [3.8, 7.37, 8.46], [4.28, 0.42, 3.97], [5.21, 3.57, 0.79], [8.61, 2.39, 2.18]]}}, "density": {"method": "It's an input.", "g_per_cm3": 2.63}, "pressure": {"method": "The static pressure at that density, in r²SCAN+rVV10 by our DFT code.", "known_error": "It was within 1.5 GPa of VASP's in 19 films. It depends on the quench, and isn't a prediction of a deposited film's stress.", "caution": "Some of these results are doubtful; see the notes after them.", "gpa": 19.3, "notes_on_the_results": {"caution": ["At this density the quenched network is strongly compressed, so the values below aren't those of a film that is free of stress."]}}, "thermal_conductivity": {"method": "Calculated by the harmonic theory of Allen and Feldman, in r²SCAN+rVV10 without spin, by our plane-wave PAW DFT code. That relaxed the cell's atoms again at its volume, to 0.003 eV/Å, and found its force constants by perturbation theory, at 500 eV and the k-point (¼, ¼, ¼). They were interpolated to 4×4×4 wavevectors, with the long-ranged forces of the Born charges. A mode's diffusivity sums its couplings to the others by the heat flux, and we gave that sum's delta function a Gaussian's standard deviation of 2.9 meV, which is four spacings of the lower half of the modes. The modes have Bose–Einstein statistics, and the structure is frozen at every temperature. Anharmonicity, the long free paths of sound waves, any electrons' heat and a film's interfaces are left out.", "known_error": "It failed its check, and can read far too low. For 17 films of silicon nitride, silicon and carbon at room temperature, it gave a median 0.7 of the measured value, and 0.4 to 1.0 for eight in ten. It told them apart no better than one constant does. Hydrogenated silicon came out at a third of the measured value, and a bulk diamond-like carbon at under a tenth. Three carbon films read 0.8 to 1.5 at room temperature, and 0.4 to 0.9 at 100 K.", "cautions": ["Some of these results are doubtful; see the notes after them."], "at_300_k_w_per_m_k": 1.72, "along_x_y_and_z_at_300_k_w_per_m_k": [1.53, 1.96, 1.66], "by_temperature_w_per_m_k": {"100 K": 0.396, "150 K": 0.748, "200 K": 1.1, "250 K": 1.43, "300 K": 1.72, "400 K": 2.15, "500 K": 2.45, "600 K": 2.65}, "notes_on_the_results": {"cautions": ["In this cell, halving or doubling the Gaussian changes the value at 100 K by 34%."]}}, "dielectric_response": {"method": "Perturbation theory in r²SCAN+rVV10 by our DFT code, on a shifted 2×2×2 mesh, with the ions' part from the harmonic modes at Γ. One soft mode can dominate that part in a cell.", "known_error": "These weren't checked against measurements, and defect levels in a quenched cell's gap can inflate them. In 16 cells the electronic constant was a median 7% above that of a method in VASP, and the static one 11%.", "electronic_dielectric_constant": 6.62, "static_dielectric_constant": 6.88, "mean_born_charges_e": {"C": -0.02, "H": 0.05}}, "run_times": ["r²SCAN+rVV10 relaxation, perturbation theory with a field and Allen–Feldman sums in our DFT code (123 atoms): 432 s on 16 vCPUs (AMD EPYC)."]}